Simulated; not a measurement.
{"formula": "Na2HgS2", "space_group": "Pbca", "property": "band gap", "method": {"name": "HSE06, without phonons or spin–orbit coupling, but for the values that name the coupling", "program": "dft", "known_error": "In our tests on 150 semiconductors to which it gave 1 to 4 eV, HSE06 missed the measured gap by 0.3 eV on average, and was up to about 1 eV too narrow in ionic ones."}, "notes": ["HSE06's band edges were sought on its k-mesh, at points where the ground state's bands lie at or near their edges, and where its own levels pointed to a narrower gap. So a place that symmetry doesn't fix is usually taken from those bands, and is only rough.", "The change that spin–orbit coupling makes to the gap is from HSE06 made self-consistent with it.", "Coordinates of k are in the reciprocal axes of the conventional cell."], "structure": {"cell": {"a": 7.287, "b": 18.172, "c": 7.476}, "sites": [["Na", "8c", 0.0009, 0.0554, 0.2299], ["Na", "8c", 0.1706, 0.6959, 0.0455], ["Hg", "8c", 0.2283, 0.111, 0.6528], ["S", "8c", 0.2017, 0.1781, 0.3889], ["S", "8c", 0.2439, 0.549, 0.9244]], "relaxed_in": "r²SCAN", "starting_structure": "a calculated one from the Materials Project"}, "values": {"band_gap_eV": 3.29, "gap_type": "indirect", "valence_top_at": "near k = (0, 0, 0.43)", "conduction_bottom_at": "Γ", "least_direct_gap_eV": 3.34, "least_direct_gap_at": "Γ", "band_gap_with_spin_orbit_eV": 3.3, "least_direct_gap_with_spin_orbit_eV": 3.35}, "ground_state": {"method": "r²SCAN", "program": "dft", "energy_above_hull_meV_per_atom": 0, "band_gap_eV": 2.66, "band_gap_with_spin_orbit_eV": 2.67, "magnetic_order": "none"}, "run_times": {"this_property": ["HSE06 single point with band energies, 2 runs (40 atoms): 25 s (9 k-points, bands at 1 k-point) and 52 s (8 k-points, bands at 5 k-points) on 32 vCPUs.", "HSE06+SOC single point with band energies (40 atoms, 9 k-points, bands at 1 k-point): 4.7 min on 32 vCPUs (Intel Xeon).", "Together these used 3.2 vCPU-hours."]}}